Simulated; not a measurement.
{"formula": "Mg2Sn5", "space_group": "Pmmn", "property": "relaxed structure and formation energy", "method": {"name": "r²SCAN", "program": "dft", "known_error": "On alloys and other crystals with few anions or none in our tests, it missed measured formation enthalpies by 0.05 eV per atom and volumes by 1.5% on average. Its competing phases and elements may have used any of our builds. Put on one zero, their energies agreed within 0.13 meV per atom in nine of ten, but about one magnetic run in fifty ended in another state."}, "notes": ["DFT took every step of the relaxation. No distortion of lower symmetry was looked for, except any that an order of spins or orbitals brings, so the crystal may be unstable against one.", "The values with spin–orbit coupling rest on a further run, with no atom moved. All the others leave it out.", "The hull is built from a list of measured and predicted phases of these elements, in the same method. Most of those were relaxed by a learned potential and then loosely by DFT, which in a few left the potential's cell as it was.", "The states at the Fermi level are averaged over about 0.1 eV.", "A label such as Mg1 counts that element's sites, in the structure's order.", "The formation energy is relative to hcp Mg and grey Sn.", "r²SCAN puts grey tin, the reference for Sn, about 0.1 eV per atom too far below white tin, the metal (against the real difference in Mehl et al., arXiv:2010.07168). So a metal's formation energy can be about 0.1 eV too high for each Sn atom, as our fit to measured intermetallics also finds, with a wide scatter. That changes its energy above the hull only where elemental Sn is a competing phase."], "caution": "Some of these results are doubtful; see the notes after them.", "values": {"formation_energy_eV_per_atom": 0.043, "energy_above_hull_meV_per_atom": 155, "cohesive_energy_eV_per_atom": 2.77, "band_gap_eV": 0.0, "states_at_fermi_level_per_eV_per_atom": 0.43, "unenhanced_sommerfeld_coefficient_mJ_per_K2_per_mol_of_atoms": 1.0, "density_g_per_cm3": 5.93, "volume_Å3_per_atom": 25.68, "magnetic_order": "none", "formation_energy_with_spin_orbit_eV_per_atom": 0.045, "band_gap_with_spin_orbit_eV": 0.0, "states_at_fermi_level_with_spin_orbit_per_eV_per_atom": 0.42, "dimensions_of_bonding": 3, "is_polar": false, "nearest_neighbours_Å": {"Sn–Sn": 3.02, "Mg–Sn": 3.09}, "neighbours": {"Mg1": "8 Sn (4 at 3.09, 2 at 3.15 and 2 at 3.16 Å) and 2 Mg at 3.53 Å", "Mg2": "10 Sn at 3.13 to 3.44 Å and 2 Mg at 3.53 Å", "Sn1": "5 Sn (1 at 3.02 and 4 at 3.10 Å) and 2 Mg at 3.38 Å", "Sn2": "7 Sn (1 at 3.02, 4 at 3.10 and 2 at 3.54 Å) and 2 Mg at 3.15 Å", "Sn3": "4 Sn (2 at 3.09 and 2 at 3.22 Å) and 6 Mg (4 at 3.09 and 2 at 3.44 Å)", "Sn4": "4 Sn (2 at 3.09 and 2 at 3.54 Å) and 6 Mg (4 at 3.13 and 2 at 3.15 Å)", "Sn5": "2 Mg at 3.16 Å and 6 Sn at 3.22 Å"}, "lowest_mixture_of_other_formulas": [{"formula": "Sn", "share_of_atoms": 0.571}, {"formula": "Mg2Sn", "space_group": "Fm-3m", "share_of_atoms": 0.429, "formation_energy_eV_per_atom": -0.26, "structure_is_from": "the Materials Project"}], "energy_above_that_mixture_meV_per_atom": 155}, "structure": {"origin_choice": 2, "cell": {"a": 4.345, "b": 4.395, "c": 18.826}, "sites": [["Mg", "2a", 0.25, 0.25, 0.144], ["Mg", "2b", 0.25, 0.75, 0.291], ["Sn", "2a", 0.25, 0.25, 0.4276], ["Sn", "2a", 0.25, 0.25, 0.588], ["Sn", "2a", 0.25, 0.25, 0.8504], ["Sn", "2b", 0.25, 0.75, 0.7352], ["Sn", "2b", 0.25, 0.75, 1.0236]], "relaxed_in": "r²SCAN", "before_relaxation": {"source": "a calculated one from the Open Quantum Materials Database", "space_group": "Pmmn", "origin_choice": 2, "cell": {"a": 4.416, "b": 4.427, "c": 18.387}, "sites": [["Mg", "2a", 0.25, 0.25, 0.1377], ["Mg", "2b", 0.25, 0.75, 0.2801], ["Sn", "2a", 0.25, 0.25, 0.4189], ["Sn", "2a", 0.25, 0.25, 0.5873], ["Sn", "2a", 0.25, 0.25, 0.8537], ["Sn", "2b", 0.25, 0.75, 0.7295], ["Sn", "2b", 0.25, 0.75, 0.9967]]}}, "notes_on_the_results": {"notes": ["The crystal's relaxation moved far from the starting structure.", "Started from a learned potential's guess instead, DFT relaxes the crystal into another form, which isn't clearly lower.", "Another structure of this formula, one from Alexandria in space group P4/mbm, lies 32 meV per atom below the crystal. That structure has a formation energy of 0.011 eV per atom and 25.2 Å³ per atom, and is listed with 14 atoms in its primitive cell. On its own mesh of k-points, that structure's gap is zero in r²SCAN.", "No moments survive from a start with parallel spins."]}, "run_times": {"relaxation_and_ground_state": ["The learned potential PET-MAD, first guess at the structure, which DFT may not use (14 atoms): 16 s on 4 vCPUs (Intel Xeon).", "r²SCAN single point, 4 runs (14 atoms): from 26 s (24 k-points, spin-polarised) to 30 s (30 k-points, spin-polarised) on 4 vCPUs (Intel Xeon), summing to 1.9 min.", "r²SCAN single point, 4 runs (14 atoms): from 11 s (252 k-points) to 22 s (98 k-points, spin-polarised, light settings) on 16 vCPUs (Intel Xeon), summing to 60 s.", "r²SCAN relaxation, 5 runs (14 atoms): from 29 s (100 k-points, 11 steps) to 46 s (100 k-points, 12 steps) on 16 vCPUs (Intel Xeon), summing to 2.9 min.", "r²SCAN relaxation (14 atoms, 36 k-points, 7 steps): 52 s on 4 vCPUs (Intel Xeon).", "r²SCAN single point with band energies (14 atoms, 160 k-points, bands at 156 k-points): 11 s on 16 vCPUs (AMD EPYC).", "r²SCAN single point with density of states (14 atoms, 50 k-points, 400-point k-mesh for the density of states): 19 s on 16 vCPUs (Intel Xeon).", "r²SCAN+SOC single point with density of states (14 atoms, 50 k-points, 400-point k-mesh for the density of states): 76 s on 16 vCPUs (Intel Xeon).", "Together these used 1.7 vCPU-hours."]}}